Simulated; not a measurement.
{"formula": "CsVO2(NO3)2", "space_group": "P2_12_12_1", "property": "effective masses", "method": {"name": "r²SCAN without spin–orbit coupling or phonons, as the bare bands' conductivity masses, averaged over each edge's carriers at 300 K", "program": "The DFT code and BoltzTraP2 26.3.1"}, "notes": ["A carrier's mass is the harmonic mean over directions.", "The distance to the next band is the least at one k-point, among the states within 0.1 eV of the edge.", "A density-of-states mass gives the effective density of states at 300 K, and can lie under the conductivity mass where a band isn't parabolic.", "Values are capped at 50 mₑ. A heavier mass is only rough, and the interpolation's noise can make it far too light.", "The remaining notes are on the crystal's structure and ground state.", "The gap in r²SCAN is typically 20 to 30% too narrow, by our tests."], "caution": "Some of these results are doubtful; see the notes after them.", "values": {"electron_mass_mₑ": 2.5, "electron_masses_by_direction_mₑ": {"along a": 0.84, "along c": "over 50", "along b": "over 50"}, "electron_density_of_states_mass_mₑ": 8.1, "effective_density_of_conduction_states_at_300_K_per_cm3": 5.8e+20, "conduction_bottom_at": "Γ", "distance_to_the_next_conduction_band_eV": 0.0, "hole_mass_mₑ": 31, "hole_masses_by_direction_mₑ": {"along c": 16, "along b": "over 50", "along a": "over 50"}, "hole_density_of_states_mass_mₑ": 16, "effective_density_of_valence_states_at_300_K_per_cm3": 1.6e+21, "valence_top_at": "Γ", "distance_to_the_next_valence_band_eV": 0.0}, "structure": {"cell": {"a": 6.487, "b": 7.883, "c": 15.375}, "sites": [["Cs", "4a", 0.2475, 0.1425, 0.156], ["V", "4a", 0.1685, 0.6858, 0.9755], ["N", "4a", 0.1306, 0.0091, 0.8891], ["N", "4a", 0.1319, 0.6176, 0.1567], ["O", "4a", 0.1023, 0.7711, 0.1547], ["O", "4a", 0.1072, 0.0551, 0.9647], ["O", "4a", 0.1019, 0.2112, 0.5146], ["O", "4a", 0.1218, 0.1024, 0.8255], ["O", "4a", 0.1269, 0.5296, 0.2222], ["O", "4a", 0.1671, 0.8477, 0.8737], ["O", "4a", 0.1706, 0.539, 0.0828], ["O", "4a", 0.2142, 0.5289, 0.9153]], "relaxed_in": "r²SCAN", "starting_structure": "a calculated one from the Materials Project"}, "ground_state": {"method": "r²SCAN", "program": "dft", "energy_above_hull_meV_per_atom": 0, "magnetic_order": "none"}, "notes_on_the_results": {"notes": ["Electrons, whose edge lies at Γ: 0.84 mₑ along a, 460 along c and 1600 along b, with a harmonic mean of 2.52. Their density-of-states mass, with all bands and valleys, is 8.13 mₑ. At the edge's own wavevector, the next band lies 0.01 eV higher. Among the states within 0.1 eV of the edge, that vertical distance falls to zero.", "Holes, whose edge lies at Γ: 15.9 mₑ along c, 57 along b and 64 along a, with a harmonic mean of 31.1. Their density-of-states mass, with all bands and valleys, is 16.3 mₑ. At the edge's own wavevector, the next band lies 0.08 eV lower. Among the states within 0.1 eV of the edge, that vertical distance falls to zero.", "The gap of these bands, 1.80 eV, is well under HSE06's with spin–orbit coupling, 3.16, so their edges may be other states than the real ones, or have other shapes."], "on_the_method": {"known_error": "We have no test on bands as narrow as its holes', whose masses depend strongly on the functional, and whose real carriers often hop as small polarons."}}, "run_times": {"this_property": ["r²SCAN single point with band energies, 5 runs (48 atoms, 12 k-points): from 35 s (bands at 22 k-points) to 5.7 min (bands at 320 k-points) on 16 vCPUs, summing to 16 min.", "BoltzTraP2, band interpolation and Boltzmann transport (48 atoms, 10 bands, 294 irreducible k-points): 3 s on 4 vCPUs (Intel Xeon).", "Together these used 4.3 vCPU-hours."]}}